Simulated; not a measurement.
{"formula": "Ta3NbIn2C2", "space_group": "P3m1", "property": "relaxed structure and formation energy", "method": {"name": "r²SCAN", "program": "dft", "known_error": "On alloys and other crystals with few anions or none in our tests, it missed measured formation enthalpies by 0.05 eV per atom and volumes by 1.5% on average. Its competing phases and elements may have used any of our builds. Put on one zero, their energies agreed within 0.13 meV per atom in nine of ten, but about one magnetic run in fifty ended in another state."}, "notes": ["A learned potential took the relaxation's first steps, and DFT finished it. No distortion of lower symmetry was looked for, except any that an order of spins or orbitals brings, so the crystal may be unstable against one.", "The values with spin–orbit coupling rest on a further run, with no atom moved. All the others leave it out.", "The hull is built from a list of measured and predicted phases of these elements, in the same method. Most of those were relaxed by a learned potential and then loosely by DFT, which in a few left the potential's cell as it was.", "In our tests the cohesive energies of 22 transition metals missed by 0.4 eV per atom on average, and a compound carries its elements' errors in proportion.", "The states at the Fermi level are averaged over about 0.1 eV.", "A label such as Ta1 counts that element's sites, in the structure's order.", "Our list of phases has no other structure of this formula, so none was compared."], "structure": {"cell": {"a": 3.156, "c": 14.457}, "sites": [["Ta", "1a", 0, 0, 0], ["Ta", "1a", 0, 0, 0.3327], ["Ta", "1b", "1/3", "2/3", 0.499], ["Nb", "1b", "1/3", "2/3", 0.8333], ["In", "1a", 0, 0, 0.6663], ["In", "1b", "1/3", "2/3", 0.1663], ["C", "1c", "2/3", "1/3", 0.4159], ["C", "1c", "2/3", "1/3", 0.918]], "relaxed_in": "r²SCAN", "before_relaxation": {"source": "a calculated one from the Open Quantum Materials Database", "space_group": "P3m1", "cell": {"a": 3.178, "c": 14.501}, "sites": [["Ta", "1a", 0, 0, 0], ["Ta", "1a", 0, 0, 0.3343], ["Ta", "1b", "1/3", "2/3", 0.4997], ["Nb", "1b", "1/3", "2/3", 0.8342], ["In", "1a", 0, 0, 0.6672], ["In", "1b", "1/3", "2/3", 0.1672], ["C", "1c", "2/3", "1/3", 0.4171], ["C", "1c", "2/3", "1/3", 0.9186]]}}, "values": {"formation_energy_eV_per_atom": -0.481, "energy_above_hull_meV_per_atom": 43, "cohesive_energy_eV_per_atom": 6.77, "band_gap_eV": 0.0, "states_at_fermi_level_per_eV_per_atom": 0.4, "unenhanced_sommerfeld_coefficient_mJ_per_K2_per_mol_of_atoms": 0.95, "density_g_per_cm3": 11.85, "volume_Å3_per_atom": 15.58, "magnetic_order": "none", "formation_energy_with_spin_orbit_eV_per_atom": -0.484, "band_gap_with_spin_orbit_eV": 0.0, "states_at_fermi_level_with_spin_orbit_per_eV_per_atom": 0.43, "dimensions_of_bonding": 3, "is_polar": true, "nearest_neighbours_Å": {"Ta–C": 2.17, "Nb–C": 2.19, "Ta–In": 3.02, "Nb–In": 3.03}, "neighbours": {"Ta1": "3 C at 2.17 Å, 3 In at 3.02 Å, 3 Nb at 3.02 Å and 6 Ta at 3.16 Å", "Ta2 and Ta3": "3 C at 2.18 Å, 3 In at 3.02 to 3.03 Å and 9 Ta at 3.02 to 3.16 Å", "Nb": "3 C at 2.19 Å, 3 Ta at 3.02 Å, 3 In at 3.03 Å and 6 Nb at 3.16 Å", "In1": "3 Nb at 3.03 Å, 3 Ta at 3.03 Å and 6 In at 3.16 Å [anticuboctahedron]", "In2": "6 Ta at 3.02 Å and 6 In at 3.16 Å [anticuboctahedron]", "C1": "6 Ta at 2.18 Å [CTa₆ octahedron]", "C2": "3 Ta at 2.17 Å and 3 Nb at 2.19 Å [CTa₃Nb₃ octahedron]"}, "lowest_mixture_of_other_formulas": [{"formula": "Ta2C", "space_group": "P-3m1", "share_of_atoms": 0.562, "formation_energy_eV_per_atom": -0.698, "structure_is_from": "the Materials Project"}, {"formula": "Nb2InC", "space_group": "P6_3/mmc", "share_of_atoms": 0.25, "formation_energy_eV_per_atom": -0.525, "structure_is_from": "the Materials Project"}, {"formula": "In", "share_of_atoms": 0.188}], "energy_above_that_mixture_meV_per_atom": 43}, "notes_on_the_results": {"notes": ["Through its 3 C, Ta1 shares edges with 3 Nb, and corners with 6 Ta (Ta–C–Ta 93°) and 3 Nb. Through their 3 C, Ta2 and Ta3 each share edges with 3 Ta, and corners with 9 Ta (Ta–C–Ta 93 to 180°). Through its 3 C, Nb shares edges with 3 Ta, and corners with 3 Ta and 6 Nb (Nb–C–Nb 92°). That count leaves out In.", "The formation energy is relative to bcc Ta, bcc Nb, tetragonal In and graphite.", "No lower state came from starting with parallel spins."]}, "run_times": {"relaxation_and_ground_state": ["The learned potential PET-MAD, first guess at the structure, which DFT may not use (8 atoms): 15 s on 4 vCPUs (Intel Xeon).", "r²SCAN single point, 5 runs (8 atoms): from 9 s (288 k-points, light settings) to 22 s (972 k-points) on 4 vCPUs (AMD EPYC), summing to 69 s.", "r²SCAN relaxation (8 atoms, 288 k-points, 4 steps): 18 s on 4 vCPUs (AMD EPYC).", "r²SCAN single point with band energies (8 atoms, 441 k-points, bands at 192 k-points): 12 s on 16 vCPUs (AMD EPYC).", "r²SCAN single point with density of states (8 atoms, 162 k-points, 1,296-point k-mesh for the density of states): 19 s on 4 vCPUs (AMD EPYC).", "r²SCAN+SOC single point with density of states (8 atoms, 162 k-points, 1,296-point k-mesh for the density of states): 22 s on 16 vCPUs (AMD EPYC).", "Together these used 17 vCPU-minutes."]}}